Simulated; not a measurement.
{"subject": "A step of wet etching: the Mo–O bond of MoO₂(OH)–OMoO₂OH, attacked in water by OH⁻, with 3 further water molecules", "context": "The cluster is a free molecule that stands for one site of MoO₃, as on the metal in an oxidising bath, with no lattice to hold it. A metal starts with at most four neighbours here, fewer than it has in many solids, and so may react far more easily than its film. Its levels include its uptake of water, which is taken to be fast, so they aren't like for like with a nonmetal's. It can take up only the case's own few waters, which it shares with any second metal, so it may still have too few. The etchant is met in TMAH, KOH and ammonia baths. Clusters and etchants are crossed systematically, so this needn't be a workable etch, and one step's rate isn't a film's etch rate.", "cluster_smiles": "[O]=[Mo](=[O])([OH])[O:2][Mo:1](=[O])(=[O])[OH]", "etchant_smiles": "[OH-:3]", "numbered_atoms": "1 is the centre, 2 leaves it, and 3 or an atom like it attacks. Protons on N, O, S and halogens are free to move, so the names are of the starting forms.", "total_charge": -1, "method": {"search": "A learned potential (OrbMol-v2), with a correction for the solvent that we fitted to DFT, searched at random for the complexes, intermediates and saddles, with protons passing directly or by way of the other molecules. It kept only paths on which the named etchant breaks the named bond, though a water may bind the centre too, and which leave the cluster's other bonds whole. So an attack by another of the molecules, on another bond or on a capping group may be faster. It also left out structures with a further bridge to a metal, which can be much lower. Most of that search ran on a quicker network that we taught to copy the potential, which then refined the lowest. A second search tried more of the waters on each metal, and other ways of sharing them and their protons, at the minima and saddles of the likelier paths, and a third did so again at those that then seemed to decide the barrier. DFT converged those that seemed clearly lower, and ωB97M-V chose among them. B3LYP-D4 binds each of a metal's ligands about 10 kJ/mol more weakly than ωB97M-V. That, and its liking for H₃O⁺, were then allowed for in choosing those forms, the paths and the side wells. All structures are closed shells, so no path by way of radicals, or of the solid's own electrons and holes, was searched.", "structures_and_vibrations": "B3LYP-D4 in PySCF, in a C-PCM continuum of water with SMD's radii (but at least 2 Å for metals), then converged the lowest candidates, followed each saddle downhill to both its ends by relaxations in short steps, and gave the vibrations, by differences of its forces. Its basis is def2-SVP on H to F, and def2-TZVP on heavier atoms without the main groups' f functions, with diffuse functions on N, chalcogens and halogens. Every structure, vibration and energy here is from DFT or beyond. ", "energies": "Final energies are single points by PySCF, in the def2-TZVPD basis with density fitting, in SMD's continuum of water at 25 °C, with SMD18's radii for Br and I and at least 2 Å for each metal. Elements past Kr have def2's scalar-relativistic core potentials, and there is no other relativity, no spin–orbit coupling and no counterpoise correction. The second continuum is C-PCM, with 1.2 times the van der Waals radii (1.32 Å for H, and at least 2.4 Å for metals) and no surface tensions. The values in a vacuum are on the same structures. There most ions with two or more negative charges don't bind their last electrons, which only the basis holds in. CCSD(T) is a composite estimate of its basis limit in a vacuum, with ωB97M-V's solvation energy added: Hartree–Fock in quadruple zeta, MP2's correlation extrapolated from triple and quadruple zeta (both by PySCF), and Psi4's DLPNO-CCSD(T) less its local MP2 in triple zeta, with its normal cut-offs, but for a tight one on pairs and looser ones on triples. The bases are jun-cc-pV(n+d)Z for H, B to F and Al to Cl, cc-pwCVnZ for the d block, and aug-cc-pwCVnZ less its highest diffuse shell for the heavier p block, with core potentials from Cu on. The d block's outer cores and the heavier p block's d shells are correlated, and other cores are frozen. On 14 small reactions of ours, the local approximation was 0.014 eV (0.6% of their mean size) from canonical CCSD(T) on average, and at most 0.04 eV (3%), and bound every complex a little too weakly.", "charges_and_bond_orders": "Charges, Wiberg's bond orders (both in intrinsic atomic orbitals) and frontier levels are ωB97M-V's in SMD. Atoms are numbered by their lines in that point's own structure, and angles are in degrees.", "free_energies": "A free energy adds to each method's energy the zero-point and thermal terms of a rigid rotor and harmonic oscillator, with Grimme's free-rotor entropy for soft modes, at 1 mol/L. Each state is the lowest arrangement that was found for it, with no symmetry number or entropy of conformers, so values are for one bond. Changes of conformer and of hydrogen bonds, the moves of protons away from an intermediate's centre or within the reactants' and products' complexes, and a metal's uptake of water are all taken to be fast.", "barriers_and_rates": "The barrier is the largest rise in free energy along the path, from the separate reactants, their complex, or any intermediate that is reached before that rise's top. B3LYP-D4, with estimated thermal terms, judges which minima off the path are so reached. But where such a minimum seemed deep enough to raise the barrier, and its way in lay within about 30 kJ/mol of that top, ωB97M-V at 25 °C settles it for all methods. Every method's barrier is along the path that is lowest by ωB97M-V, which needn't be its own lowest. Rates are Eyring's, with no tunnelling or recrossing. The continuum is that of pure water at 25 °C at every temperature, which is a rough stand-in for a hot or concentrated bath, and its own entropy is counted in the energy. Bringing molecules together costs a gas's entropy here, so a barrier from the separate reactants probably grows too fast with temperature, by roughly 15 kJ/mol in 100 K, and these rates give no reliable activation energy."}, "known_errors": "These calculations missed their check against measurements, in every method. On 31 measured rates of molecules in water, ωB97M-V's barriers are 13 kJ/mol (17%) off on average, which is over a hundredfold in rate. It orders 49 of 53 clearly different pairs of molecules' rates rightly, but its differences are about as far off as the measured ones are large. Against 19 etch rates of Si, Ge and their compounds, each taken as one site's barrier, it's 27 kJ/mol (30%) off, and orders only 16 of 21 clear pairs rightly, so it doesn't predict selectivities. Its 22 activation energies are 30 kJ/mol (51%) too low on average. No molecule tested an oxidation, fluoride's attack on Si, or any bond of Si or Ge but Si–O, and nothing tested HfO₂, ZrO₂, a low-k film or any III–V compound but AlN. For metals, ωB97M-V's barriers are 15 kJ/mol (29%) too low on average for eight exchanges on dissolved Al and Ga. Against nine etch rates of metals' oxides they are 44 (54%) too low, and order only 8 of 14 clear pairs rightly. Water's own path also runs in such a bath, so a barrier above water's doesn't mean that this etchant slows the step. In our own tests, three new searches in place of the one, with an earlier and less thorough way of following them up, moved 102 barriers by 4 kJ/mol (6%) on average, 13 of them by over 10, and by at most 26. Converging and vibrating the structures again in a triple-zeta basis on every atom moved 21 smaller cases' barriers by 1.2 kJ/mol (1.4%) on average, and by at most 4. The forces leave out the grid's response. Adding it, on a finer grid, moved 34 structures' free energies by 0.3 kJ/mol on average (0.4% of a typical barrier), and by at most 3.", "separate_reactants": {"about": "The zero of every level is the cluster alone at 1 mol/L, and the etchant together with its waters at 1 mol/L, each in the continuum. Its metal has taken up no more water there, so the other levels include any that it then binds.", "cluster": {"centre": "Mo6", "centre's_charge": 1.97, "centre's_neighbours": [{"atoms": "Mo6–O5", "group": "O(Mo), which leaves", "length_ang": 1.88, "bond_order": 0.76, "charge": -0.8, "hydrogen_bonds_accepted": 0}, {"atoms": "Mo6–O7", "group": "O", "length_ang": 1.697, "bond_order": 1.72, "charge": -0.62, "hydrogen_bonds_accepted": 0, "angle_from_the_leaving_atom": 110}, {"atoms": "Mo6–O8", "group": "O", "length_ang": 1.695, "bond_order": 1.73, "charge": -0.61, "hydrogen_bonds_accepted": 0, "angle_from_the_leaving_atom": 108}, {"atoms": "Mo6–O9", "group": "OH", "length_ang": 1.867, "bond_order": 0.87, "charge": -0.77, "hydrogen_bonds_accepted": 0, "angle_from_the_leaving_atom": 111}], "highest_filled_eV": -11.493, "lowest_empty_eV": -0.696, "imaginary_modes_counted_as_real_per_cm": ["28i"]}, "etchant_with_its_waters": {"molecules": "OH⁻ + 3 H₂O", "highest_filled_eV": -9.85}}, "mechanism": "hydrolysis, in which the metal's uptake of water isn't counted as a step of its own", "lowest_path_found": [{"point": "the reactants' complex", "molecules": "Mo₂H₅O₉⁻ + 2 H₂O", "free_energy_at_25_C_kJ_per_mol": {"ωB97M-V": -93.0, "PBE0-D3(BJ)": -87.8, "r²SCAN-D4": -102.0, "LC-ωPBE-D3(BJ)": -86.4, "CCSD(T)": -97.6, "ωB97M-V in C-PCM": -130.9}, "energy_without_thermal_terms_by_ωB97M-V_kJ_per_mol": -186.2, "centre": "Mo6", "centre's_charge": 1.88, "centre's_neighbours": [{"atoms": "Mo6–O5", "group": "O(Mo), which leaves", "length_ang": 1.863, "bond_order": 0.8, "charge": -0.84, "hydrogen_bonds_accepted": 0}, {"atoms": "Mo6–O7", "group": "O", "length_ang": 1.749, "bond_order": 1.41, "charge": -0.8, "hydrogen_bonds_accepted": 1, "angle_from_the_leaving_atom": 110}, {"atoms": "Mo6–O8", "group": "O", "length_ang": 1.751, "bond_order": 1.4, "charge": -0.8, "hydrogen_bonds_accepted": 1, "angle_from_the_leaving_atom": 110}, {"atoms": "Mo6–O9", "group": "O", "length_ang": 1.734, "bond_order": 1.52, "charge": -0.78, "hydrogen_bonds_accepted": 0, "angle_from_the_leaving_atom": 109}]}, {"point": "saddle 1", "what": "Between the two ends of its descents, Mo6–O5 breaks.", "unstable_mode_per_cm": "46i", "that_mode_mostly_changes": ["O5–Mo6"], "free_energy_at_25_C_kJ_per_mol": {"ωB97M-V": -63.3, "PBE0-D3(BJ)": -71.2, "r²SCAN-D4": -79.1, "LC-ωPBE-D3(BJ)": -59.8, "CCSD(T)": -51.1, "ωB97M-V in C-PCM": -91.9}, "energy_without_thermal_terms_by_ωB97M-V_kJ_per_mol": -146.2, "centre": "Mo6", "centre's_charge": 1.93, "centre's_neighbours": [{"atoms": "Mo6–O5", "group": "O(Mo), which leaves", "length_ang": 2.913, "bond_order": 0.06, "charge": -0.81, "hydrogen_bonds_accepted": 1}, {"atoms": "Mo6–O7", "group": "O", "length_ang": 1.713, "bond_order": 1.6, "charge": -0.67, "hydrogen_bonds_accepted": 1, "angle_from_the_leaving_atom": 78}, {"atoms": "Mo6–O8", "group": "O", "length_ang": 1.703, "bond_order": 1.7, "charge": -0.64, "hydrogen_bonds_accepted": 0, "angle_from_the_leaving_atom": 167}, {"atoms": "Mo6–O9", "group": "OH", "length_ang": 1.842, "bond_order": 0.93, "charge": -0.77, "hydrogen_bonds_accepted": 1, "angle_from_the_leaving_atom": 80}, {"atoms": "Mo6–O10", "group": "OH", "length_ang": 1.885, "bond_order": 0.83, "charge": -0.8, "hydrogen_bonds_accepted": 0, "angle_from_the_leaving_atom": 64}]}, {"point": "the products' complex", "molecules": "2 MoHO₄⁻ + H₃O⁺ + 2 H₂O", "free_energy_at_25_C_kJ_per_mol": {"ωB97M-V": -69.2, "PBE0-D3(BJ)": -90.3, "r²SCAN-D4": -93.3, "LC-ωPBE-D3(BJ)": -69.4, "CCSD(T)": -55.9, "ωB97M-V in C-PCM": -98.4}, "energy_without_thermal_terms_by_ωB97M-V_kJ_per_mol": -155.3, "centre": "Mo6", "centre's_charge": 1.91, "centre's_neighbours": [{"atoms": "Mo6–O5", "group": "O(Mo), which leaves", "length_ang": 4.595, "bond_order": 0, "charge": -0.77, "hydrogen_bonds_accepted": 1}, {"atoms": "Mo6–O7", "group": "O", "length_ang": 1.727, "bond_order": 1.56, "charge": -0.75, "hydrogen_bonds_accepted": 0}, {"atoms": "Mo6–O8", "group": "O", "length_ang": 1.749, "bond_order": 1.39, "charge": -0.78, "hydrogen_bonds_accepted": 1}, {"atoms": "Mo6–O9", "group": "OH", "length_ang": 1.876, "bond_order": 0.83, "charge": -0.84, "hydrogen_bonds_accepted": 0}, {"atoms": "Mo6–O10", "group": "O", "length_ang": 1.756, "bond_order": 1.34, "charge": -0.79, "hydrogen_bonds_accepted": 1}]}], "barrier": {"at_25_C_kJ_per_mol": {"ωB97M-V": 29.8, "PBE0-D3(BJ)": 16.6, "LC-ωPBE-D3(BJ)": 26.6, "CCSD(T)": 46.4, "ωB97M-V in C-PCM": 38.9}, "range_over_the_methods_kJ_per_mol": 29.8, "that_range_as_percent_of_ωB97M-V's_barrier": 100, "by_ωB97M-V_it_runs": "from the reactants' complex to saddle 1", "its_parts_by_ωB97M-V_kJ_per_mol": {"energy_in_a_vacuum": 2.2, "the_continuum": 37.8, "zero_point_energy": -9.8, "thermal_enthalpy": -1.5, "minus_T_times_entropy": 1.2}, "the_same_rise_by_the_structures'_B3LYP-D4_kJ_per_mol": 24.9}, "rates": [{"celsius": 25, "barrier_by_ωB97M-V_kJ_per_mol": 29.8, "log10_of_the_rate_per_second_with_1_mol_per_L_of_etchant": {"ωB97M-V": 7.6, "PBE0-D3(BJ)": 9.9, "r²SCAN-D4": 8.8, "LC-ωPBE-D3(BJ)": 8.1, "CCSD(T)": 4.7, "ωB97M-V in C-PCM": 6.0}}, {"celsius": 80, "barrier_by_ωB97M-V_kJ_per_mol": 30.4, "log10_of_the_rate_per_second_with_1_mol_per_L_of_etchant": {"ωB97M-V": 8.4, "PBE0-D3(BJ)": 10.3, "r²SCAN-D4": 9.4, "LC-ωPBE-D3(BJ)": 8.8, "CCSD(T)": 5.9, "ωB97M-V in C-PCM": 7.0}}], "net_reaction": {"about": "That bond's reaction with the neutral reagent, between separate molecules in the continuum with no explicit water, each at 1 mol/L but for water, which is pure. Against eight measured equilibria, ωB97M-V's net reactions are 28 kJ/mol (109%) too favourable for the four in which HF replaces a borate's OH, and 6 (47%) off on average for the rest.", "smiles": "O + [O]=[Mo](=[O])([OH])[O][Mo](=[O])(=[O])[OH] >> [O]=[Mo](=[O])([OH])[OH] + [O]=[Mo](=[O])([OH])[OH]", "free_energy_at_25_C_kJ_per_mol": {"ωB97M-V": 1.7, "PBE0-D3(BJ)": 5.8, "r²SCAN-D4": 2.4, "LC-ωPBE-D3(BJ)": 6.6, "CCSD(T)": 15.6, "ωB97M-V in C-PCM": -2.0}, "energy_without_thermal_terms_by_ωB97M-V_kJ_per_mol": 19.5}, "starts_in_the_search": 10933, "series": ["MO₂(OH)–OMO₂OH, in which what changes is the element M", "MoO₂(OH)–OMoO₂OH with each etchant"], "structures_ang": {"the separate cluster": ["O 0.013 0.832 -2.370", "Mo 0.244 -0.690 -1.662", "O 1.974 -1.318 -1.981", "O -0.847 -1.778 -2.377", "O -0.124 -0.597 0.179", "Mo -0.273 0.577 1.640", "O 0.750 1.913 1.423", "O 0.221 -0.248 3.037", "O -2.016 1.222 1.820", "H 2.702 -0.685 -2.125", "H -2.645 0.774 2.417"], "the reactants' complex": ["O 2.914 -0.788 0.811", "Mo 1.830 -0.097 -0.639", "O 2.795 -0.747 -1.890", "O 2.213 1.567 -0.593", "O 0.129 0.018 -1.549", "Mo -1.596 0.675 -1.802", "O -1.678 2.348 -1.300", "O -2.727 -0.272 -0.859", "O -2.017 0.564 -3.481", "O 0.490 0.258 1.237", "O 0.861 -2.262 -0.342", "O -0.647 2.696 1.217", "O -1.410 -1.699 1.028", "H 0.040 3.378 1.180", "H -0.242 -0.395 1.327", "H 0.069 1.160 1.247", "H -2.038 -1.258 0.403", "H 0.000 -2.215 0.145", "H -1.040 2.679 0.311", "H 1.434 -2.823 0.205", "H 2.561 -0.571 1.690", "H -1.939 -2.215 1.653"], "saddle 1": ["O -1.745 -2.743 2.245", "Mo -0.617 -1.674 1.480", "O -0.133 -0.417 2.595", "O 0.876 -2.688 0.943", "O -1.356 -0.925 0.083", "Mo -0.096 0.374 -2.200", "O -1.531 1.291 -2.015", "O 0.611 0.794 -3.691", "O 1.111 0.823 -0.882", "O -0.424 -1.475 -2.368", "O 2.818 -1.281 -0.216", "O 0.390 1.891 1.259", "O -2.121 2.604 0.431", "H 1.646 -2.195 0.527", "H 0.813 1.280 0.031", "H -0.921 -1.774 -1.573", "H 2.309 -0.476 -0.461", "H 3.493 -0.975 0.409", "H -0.521 2.217 1.043", "H 0.236 1.107 1.845", "H -2.783 2.111 0.940", "H -2.057 2.129 -0.423"], "the products' complex": ["O -2.200 -0.313 -1.388", "Mo -0.884 -0.384 -2.556", "O -1.526 -0.227 -4.151", "O -0.001 -2.037 -2.441", "O 0.238 0.912 -2.236", "Mo 1.585 -1.811 1.212", "O 2.523 -2.865 2.207", "O 1.699 -2.328 -0.455", "O 2.271 -0.077 1.409", "O -0.097 -1.863 1.716", "O 1.132 1.917 0.071", "O -1.009 2.058 1.718", "O -1.982 -0.228 1.144", "H 0.646 -2.173 -1.682", "H 1.871 0.683 0.889", "H -1.245 -0.898 1.377", "H 1.694 2.685 -0.114", "H 0.819 1.580 -0.811", "H -1.599 2.788 1.472", "H -0.226 2.128 1.112", "H -2.087 -0.255 0.121", "H -1.623 0.709 1.387"]}, "run_times": ["search by a learned potential (OrbMol-v2) plus a model of solvation, 6 runs (11 to 22 atoms): 103 to 1,103 s each on 16 vCPUs (AMD EPYC, Intel Xeon).", "convergence of saddles, with the descents to their ends, by B3LYP-D4 in C-PCM water, in PySCF (22 atoms): 960 s on 8 vCPUs (AMD EPYC).", "relaxation of the lowest candidates by B3LYP-D4 in C-PCM water, in PySCF, 6 runs (11 to 22 atoms): 66 to 662 s each on 8 vCPUs (AMD EPYC, Intel Xeon).", "vibrations by B3LYP-D4 in C-PCM water, in PySCF, 5 runs (11 to 22 atoms): 165 to 1,081 s each on 16 vCPUs (AMD EPYC).", "def2-TZVPD single points in PySCF, in four functionals in SMD water, and in ωB97M-V also in C-PCM and a vacuum, 5 runs (22 atoms): 575 to 947 s each on 8 vCPUs (AMD EPYC, Intel Xeon).", "relaxation of the lowest candidates by B3LYP-D4 in C-PCM water, in PySCF, 3 runs (3 to 11 atoms): 17 to 108 s each on 4 vCPUs (AMD EPYC).", "vibrations by B3LYP-D4 in C-PCM water, in PySCF, 3 runs (3 to 11 atoms): 7 to 101 s each on 4 vCPUs (AMD EPYC).", "search by a learned potential (OrbMol-v2) plus a model of solvation, 2 runs (3 to 7 atoms): 10 to 157 s each on 4 vCPUs (AMD EPYC).", "def2-TZVPD single points in PySCF, in four functionals in SMD water, and in ωB97M-V also in C-PCM and a vacuum, 4 runs (3 to 11 atoms): 18 to 608 s each on 4 vCPUs (AMD EPYC, Intel Xeon)."]}